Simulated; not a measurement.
{"formula": "AuF4", "space_group": "Fdd2", "property": "Mössbauer parameters", "of": {"nucleus": "197Au"}, "method": {"name": "r²SCAN", "program": "dft", "known_error": "Those of linear gold(I) were 11 to 38% too small, and those of square-planar gold(III) up to 1.9 mm/s off, most of all where the measured one is near zero. These runs use the DFT code's usual PAW data, as the ground state did."}, "notes": ["The hyperfine field rests on the calculated magnetic order, leaves out its orbital and dipolar parts, which can be as large, and isn't given as a value. It has hardly been tested at this nucleus, and may be several times off.", "Spin–orbit coupling is left out, which can move the gradients at and beside Au. In our tests it moved some heavy elements' by next to nothing, and Bi's in Bi₂Se₃ by over half.", "The gradients are those of the magnetic state, whose order, uneven filling of the orbitals or slight distortion can give a site a gradient or an asymmetry that the structure's symmetry forbids.", "A range runs over a site's atoms, which the magnetic state makes differ.", "The remaining notes are on the crystal's structure and ground state.", "r²SCAN can choose the wrong magnetic order, or give one to a crystal that really has none."], "caution": "The crystal's structure or ground state is in some doubt; see the notes after the results.", "structure": {"cell": {"a": 9.63, "b": 10.308, "c": 5.6}, "sites": [["Au", "8a", 0, 0, 0], ["F", "16b", 0.115, 0.0765, 0.2564], ["F", "16b", 0.116, 0.0756, 0.7658]], "relaxed_in": "r²SCAN", "starting_structure": "a calculated one from the Alexandria database"}, "values": {"sites": {"Au": {"isomer_shift_mm_per_s": null, "quadrupole_splitting_mm_per_s": {"from": -0.26, "to": 0.39}, "Vzz_1e21_V_per_m2": {"from": -2.25, "to": 3.43}, "asymmetry": {"from": 0.68, "to": 0.71}, "contact_hyperfine_field_T": null}}}, "ground_state": {"method": "r²SCAN", "program": "dft", "energy_above_hull_meV_per_atom": 39, "magnetic_order": "antiferromagnetic"}, "notes_on_the_results": {"notes": ["The parameters are for atoms at rest. Velocities are for the γ ray of 77.3 keV. The splitting has the sign of eQVzz, for the ground level's tabulated quadrupole moment Q of +547 mb (Stone, IAEA, INDC(NDS)-0833, 2021).", "At Au the isomer shift comes out as −1.21 to −1.16 mm/s.", "At Au the calculation gives a contact hyperfine field of size 76.4 T.", "By Löwdin's projections in the DFT code, Au's d orbitals hold 8.51 electrons, and dxy + dx²−y² − (dxz + dyz)/2 − dz² is +0.23, with z along the axis of Vzz. These counts move charge from anions to cations, so they compare only between sites with like neighbours, and to about 0.03 electron. A positive imbalance makes Vzz more positive, but uneven p orbitals, which aren't counted, often outweigh it.", "The isomer shift is against a source in Pt, from the density at the nucleus by a straight line that is fitted to the measured shifts of 12 sites. It misses those by nearly a fifth of their range, so the shift isn't given as a value.", "The remaining notes are on the crystal's structure and ground state.", "In its magnetic order, a distortion strains the crystal by up to 0.2% and shifts atoms by up to 0.01 Å, which is averaged out in the structure that is given.", "Without a U, the gap in r²SCAN of a compound with moments on an open d shell can be several times too narrow."]}, "run_times": {"this_property": ["r²SCAN single point with electric field gradients (20 atoms, 128 k-points, spin-polarised): 55 s on 16 vCPUs (Intel Xeon).", "r²SCAN single point (20 atoms, 128 k-points, spin-polarised): 85 s on 16 vCPUs (AMD EPYC).", "Together these used 37 vCPU-minutes."]}}